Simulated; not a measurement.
{"formula": "Hf2SnC", "space_group": "P6_3/mmc", "property": "plasma frequency and Fermi velocity", "method": {"name": "r²SCAN", "program": "The DFT code and BoltzTraP2 26.3.1", "known_error": "In our tests on 28 metals, its plasma frequencies missed the measured ones by 13% in the median and were mostly too high, most of all in the magnets Fe and FeSn, at 1.7 and 2.6 times the measured."}, "notes": ["BoltzTraP2 interpolated the bands from 1960 irreducible k-points. The sums over the Fermi surface are at 300 K, without spin–orbit coupling. The plasma frequency is Drude's, unscreened. All electrons are taken to have one mean free path λ, which isn't calculated. Correlations that make electrons heavier are left out."], "caution": "Some of these results are doubtful; see the notes after them.", "values": {"plasma_frequency_eV": 5.2, "rms_fermi_velocity_1e5_m_per_s": 6.91, "resistivity_times_mean_free_path_1e-16_ohm_m2": 14.0, "lowest_plasma_frequency_eV": 3.62, "highest_plasma_frequency_eV": 5.83, "resistivity_times_mean_free_path_along_best_axis_1e-16_ohm_m2": 11.8, "resistivity_times_mean_free_path_along_worst_axis_1e-16_ohm_m2": 22.5}, "structure": {"cell": {"a": 3.329, "c": 14.431}, "sites": [["Hf", "4f", "1/3", "2/3", 0.585], ["Sn", "2c", "1/3", "2/3", 0.25], ["C", "2a", 0, 0, 0]], "relaxed_in": "r²SCAN", "starting_structure": "a calculated one from the Materials Project"}, "ground_state": {"method": "r²SCAN", "program": "dft", "energy_above_hull_meV_per_atom": 0, "magnetic_order": "none"}, "notes_on_the_results": {"notes": ["The plasma frequency is 5.83 eV in the ab plane and 3.62 along c, with a root mean square of 5.20.", "The resistivity times λ is 11.8 × 10⁻¹⁶ Ω m² in the ab plane and 22.5 along c, with a harmonic mean of 14.0.", "These figures aren't quite converged: between the two densest k-meshes that were used, the lowest, the middle and the highest plasma frequency differ by 0.20, 0.00 and 0.00 eV, and their root mean square by 1%.", "A check of the slopes at some points suggests that the interpolation makes the plasma frequency about 3% too low."]}, "run_times": {"this_property": ["r²SCAN single point with band energies, 2 runs (8 atoms, 432 k-points): 8 s (bands at 72 k-points) and 13 s (bands at 132 k-points) on 4 vCPUs (AMD EPYC).", "r²SCAN single point with band energies, 7 runs (8 atoms, 432 k-points): from 9 s (bands at 320 k-points) to 37 s (bands at 1,960 k-points) on 16 vCPUs, summing to 2.0 min.", "BoltzTraP2, band interpolation and Boltzmann transport, 5 runs (8 atoms, 7 bands): from 9 s (132 irreducible k-points) to 41 s (1,960 irreducible k-points) on 4 vCPUs (AMD EPYC), summing to 84 s.", "Together these used 38 vCPU-minutes."]}}